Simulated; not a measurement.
{"formula": "FeBPO4(OH)2", "space_group": "P3_221", "property": "orbital make-up of the electronic states", "method": {"name": "r²SCAN+U (U = 2.5 eV on Fe), with Löwdin's projections of the states", "program": "our DFT code", "known_error": "In our tests on eleven compounds of Cr to Ni, VASP's U, which acts on other orbitals than our DFT code's, gave the d states 1 to 9 points more of the valence edge, in one made the lowest empty state another band's, and moved the d states' centre up by up to 0.4 eV and the anion's p down by up to 0.6 in the five where those were compared, while another choice of orbitals often changes a share by 10 to 60% of itself."}, "notes": ["Our DFT code projects the states on free atoms' orbitals, made orthogonal by Löwdin's method, and our own script averages over energy, so counts and shares are approximate.", "A shell's centre is the mean energy of the middle 80% of its filled states, over all its element's atoms, and its marks are the means around their 10% and 90% points. Its count includes its share of the bonds, so a formally empty shell has one too.", "Energies are from the valence-band top, and states are counted down to −12 eV. A shell may have gaps between its marks, so its centre is a mean and needn't be a level. Weight in a distant band can pull a mark far out, and the centre too.", "The U lowers the filled states of the shell that it acts on and raises the empty ones, so these figures depend on its size.", "The shares of the highest filled and the lowest empty state are means over any states that are degenerate with them. Those within 0.3 eV can differ, since a flatter band nearby can outweigh that state.", "The rest of the states lies in shells that aren't named, such as most elements' outer s, or in no orbital, as between the atoms. Most metals' empty p shells aren't projected on, so their neighbours' counts and shares take in part of that weight.", "The remaining notes are on the crystal's structure and ground state.", "In our tests on oxides, the gap in r²SCAN with a U missed measured ones by 0.5 eV on average, and was about as often too wide as too narrow.", "r²SCAN+U can choose the wrong magnetic order, or give one to a crystal that really has none."], "caution": "Some of these results are doubtful; see the notes after them.", "structure": {"cell": {"a": 7.461, "c": 12.905}, "sites": [["Fe", "3a", 0.1298, 0, "2/3"], ["Fe", "3b", 0.2472, 0, "1/6"], ["H", "6c", 0.0213, 0.6219, 0.7275], ["H", "6c", 0.2832, 0.5872, 0.9249], ["B", "6c", 0.246, 0.5531, 0.4596], ["P", "6c", 0.0822, 0.328, 0.0982], ["O", "6c", 0.0229, 0.224, 0.665], ["O", "6c", 0.0518, 0.4606, 0.5176], ["O", "6c", 0.0769, 0.8678, 0.5113], ["O", "6c", 0.1534, 0.7486, 0.7219], ["O", "6c", 0.2066, 0.5735, 0.8614], ["O", "6c", 0.2462, 0.719, 0.3949]], "relaxed_in": "r²SCAN+U (U = 2.5 eV on Fe)", "starting_structure": "a measured one from the Crystallography Open Database"}, "values": {"filled_shells": {"Fe 3d": {"electrons_per_atom": 6.2, "centre_eV": -3.34, "lower_mark_eV": -6.3, "upper_mark_eV": -0.4}, "H 1s": {"electrons_per_atom": 0.3, "centre_eV": -8.52, "lower_mark_eV": -10.0, "upper_mark_eV": -5.5}, "B 2p": {"electrons_per_atom": 1.1, "centre_eV": -8.2, "lower_mark_eV": -10.3, "upper_mark_eV": -5.1}, "P 3p": {"electrons_per_atom": 1.1, "centre_eV": -7.32, "lower_mark_eV": -9.9, "upper_mark_eV": -4.3}, "O 2p": {"electrons_per_atom": 5.0, "centre_eV": -5.17, "lower_mark_eV": -9.3, "upper_mark_eV": -2.6}}, "shares_within_0.3_eV_of_the_valence_band_top_percent": {"Fe 3d": 93, "O 2p": 6, "the rest": 1}, "shares_within_0.3_eV_of_the_conduction_band_bottom_percent": {"Fe 3d": 93, "O 2p": 2, "the rest": 3}, "shares_of_the_highest_filled_state_percent": {"Fe 3d": 91, "O 2p": 8, "the rest": 1}, "shares_of_the_lowest_empty_state_percent": {"Fe 3d": 81, "H 1s": 3, "O 2p": 2, "the rest": 14}, "other_spins_edge_below_the_valence_band_top_eV": 1.3, "other_spins_edge_above_the_conduction_band_bottom_eV": 0.65, "top_and_bottom_have_opposite_spins": false}, "ground_state": {"method": "r²SCAN+U", "program": "our DFT code", "energy_above_hull_meV_per_atom": 0, "magnetic_order": "ferromagnetic", "kind_of_order_is_decided_in_this_method": false}, "notes_on_the_results": {"notes": ["What a shell has below the lowest energy that is counted, as in the 2s bands of N, O and F, is left out, so its count can be short. That limit may run through a band here, so the marks and centres of H 1s and B 2p may depend on it.", "The remaining notes are on the crystal's structure and ground state.", "The magnetic order is undecided, since the lowest states are too close to rank with confidence.", "The electrons with a U may settle in several states, and this is the lowest that a search found in this cell."]}, "run_times": {"this_property": ["Our DFT code, r²SCAN+U single point with density of states (66 atoms, 48 k-points, 405-point k-mesh for the density of states, spin-polarised): 8.9 min on 16 vCPUs (AMD EPYC)."]}}